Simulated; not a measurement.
{"formula": "BiTiSbO6", "space_group": "P312", "property": "infrared spectrum", "method": {"name": "r²SCAN, from the harmonic vibrations at Γ and the Born charges", "program": "dft", "known_error": "In our tests of r²SCAN on 200 measured infrared and Raman lines of 41 crystals, half of the frequencies were within 1.6% and nine in ten within 7%, soft ones worst, but no intensity was compared with a measurement."}, "notes": ["By symmetry, the optical modes are 3A1, seen in Raman spectra alone; 5A2, seen in infrared spectra alone; and 8E, seen in both Raman and infrared spectra.", "Only a few kinds of bond are examined in naming a mode's motion, so it may also stretch others.", "The lines are at their harmonic, transverse frequencies. Stability away from Γ wasn't calculated. Intensities are areas, averaged over directions and for a mole of the formula as it's written. A relative one has the largest as 100, and is null where symmetry forbids the line. Brackets give the direction of the field that is absorbed. Only the main shares of the kinetic energy are given.", "The values leave out spin–orbit coupling.", "The remaining notes are on the crystal's structure and ground state.", "With spin–orbit coupling a gap in r²SCAN is usually too narrow, so it needn't be nearer the real one than the gap without."], "caution": "Some of these results are doubtful; see the notes after them.", "values": {"infrared_active_lines": 13, "strongest_line_cm-1": 291, "its_intensity_km_per_mol": 2067, "total_intensity_km_per_mol": 12334, "highest_polar_longitudinal_frequency_cm-1": 706, "lines": [{"frequency_cm-1": 25, "symmetry": "A2 (∥ c)", "relative_intensity": 40, "raman_active": false, "kinetic_energy": "Sb 41%, Bi 34%, O 17%"}, {"frequency_cm-1": 93, "symmetry": "E (⊥ c)", "relative_intensity": 39, "raman_active": true, "kinetic_energy": "Bi 55%, O 22%, Sb 19%"}, {"frequency_cm-1": 140, "symmetry": "A2 (∥ c)", "relative_intensity": 1, "raman_active": false, "kinetic_energy": "O 39%, Ti 37%, Bi 18%"}, {"frequency_cm-1": 201, "symmetry": "A2 (∥ c)", "relative_intensity": 21, "raman_active": false, "kinetic_energy": "O 80%, Ti 16%"}, {"frequency_cm-1": 231, "symmetry": "E (⊥ c)", "relative_intensity": 3, "raman_active": true, "kinetic_energy": "O 93%"}, {"frequency_cm-1": 291, "symmetry": "E (⊥ c)", "relative_intensity": 100, "raman_active": true, "kinetic_energy": "O 79%"}, {"frequency_cm-1": 343, "symmetry": "A1", "relative_intensity": null, "raman_active": true, "kinetic_energy": "O 100%"}, {"frequency_cm-1": 346, "symmetry": "E (⊥ c)", "relative_intensity": 78, "raman_active": true, "kinetic_energy": "Ti 62%, O 29%", "motion": "stretches Ti–O"}, {"frequency_cm-1": 371, "symmetry": "E (⊥ c)", "relative_intensity": 95, "raman_active": true, "kinetic_energy": "O 74%, Sb 22%"}, {"frequency_cm-1": 436, "symmetry": "A2 (∥ c)", "relative_intensity": 100, "raman_active": false, "kinetic_energy": "O 52%, Ti 28%, Sb 17%", "motion": "stretches Ti–O"}, {"frequency_cm-1": 459, "symmetry": "E (⊥ c)", "relative_intensity": 52, "raman_active": true, "kinetic_energy": "O 97%", "motion": "stretches Ti–O"}, {"frequency_cm-1": 506, "symmetry": "E (⊥ c)", "relative_intensity": 47, "raman_active": true, "kinetic_energy": "O 92%", "motion": "stretches Sb–O"}, {"frequency_cm-1": 554, "symmetry": "A2 (∥ c)", "relative_intensity": 15, "raman_active": false, "kinetic_energy": "O 91%", "motion": "stretches Sb–O"}, {"frequency_cm-1": 638, "symmetry": "E (⊥ c)", "relative_intensity": 7, "raman_active": true, "kinetic_energy": "O 93%", "motion": "stretches Sb–O"}, {"frequency_cm-1": 654, "symmetry": "A1", "relative_intensity": null, "raman_active": true, "kinetic_energy": "O 100%", "motion": "stretches Ti–O"}, {"frequency_cm-1": 666, "symmetry": "A1", "relative_intensity": null, "raman_active": true, "kinetic_energy": "O 100%", "motion": "stretches Sb–O"}]}, "structure": {"cell": {"a": 5.231, "c": 4.961}, "sites": [["Bi", "1a", 0, 0, 0], ["Ti", "1d", "1/3", "2/3", 0.5], ["Sb", "1f", "2/3", "1/3", 0.5], ["O", "6l", 0.0022, 0.3715, 0.2825]], "relaxed_in": "r²SCAN", "starting_structure": "a calculated one, made by putting other elements into a structure from the Materials Project or the Crystallography Open Database and relaxing it with the learned potential PET-OMat"}, "ground_state": {"method": "r²SCAN", "program": "dft", "energy_above_hull_meV_per_atom": 27, "magnetic_order": "none"}, "notes_on_the_results": {"notes": ["The second strongest line, at 436 cm⁻¹, is 100% as strong as the strongest, so a small error could make them change places.", "The Born charges, as means over directions and each element's atoms, are 5.30 for Bi, 5.68 for Ti, 4.91 for Sb and −2.65 for O. A line's dipole needn't follow from the mean Born charges, since their principal values run from 3.69 to 5.52 for Sb and from −4.12 to −1.13 for O.", "The polar mode at 25 cm⁻¹ is so soft that a small error in the forces would move it far.", "The remaining notes are on the crystal's structure and ground state.", "Without spin–orbit coupling, a wide gap in r²SCAN of an oxide of Bi is typically within about 10% of the measured edge of absorption."]}, "run_times": {"this_property": ["r²SCAN DFPT Γ-point phonons, permittivity and Born charges with their ground state (9 atoms, 150 k-points, further k-points of its own for the field's response): 44 s on 16 vCPUs (Intel Xeon).", "r²SCAN DFPT Γ-point phonons with their ground state (9 atoms, 576 k-points): 75 s on 16 vCPUs (Intel Xeon).", "Together these used 32 vCPU-minutes."]}}